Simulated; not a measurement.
{"formula": "ZrV2Pd9", "space_group": "R-3m", "property": "orbital make-up of the electronic states", "method": {"name": "r²SCAN, with Löwdin's projections of the states", "program": "our DFT code", "known_error": "In our tests on 61 crystals, our DFT code and VASP agreed within 0.05 eV on a centre and 1 point on a share nine times in ten, but another choice of orbitals often changes a share by 10 to 60% of itself, and typically moves a centre by 0.1 eV, or by 0.3 for an early metal's d and 0.7 for a metal's p."}, "notes": ["Our DFT code projects the states on free atoms' orbitals, made orthogonal by Löwdin's method, and our own script averages over energy, so counts and shares are approximate.", "A shell's centre is the mean energy of the middle 80% of its filled states, over all its element's atoms, and its marks are the means around their 10% and 90% points. Its count includes its share of the bonds, so a formally empty shell has one too.", "Energies are from the Fermi level, and states are counted down to −12 eV, or −17 for Zr 4d and V 3d. A shell may have gaps between its marks, so its centre is a mean and needn't be a level. Weight in a distant band can pull a mark far out, and the centre too.", "Densities of states are of both spins, and are converged to about 5%, except beside narrow peaks and in dips. Those at the Fermi level are averaged over about 0.1 eV, so beside a steep edge they take in its tail.", "The rest of the states lies in shells that aren't named, such as most elements' outer s, or in no orbital, as between the atoms. Most metals' empty p shells aren't projected on, so their neighbours' counts and shares take in part of that weight.", "The remaining notes are on the crystal's structure and ground state.", "r²SCAN can give a metal moments that are too large, or that the real one lacks, and can choose the wrong order."], "values": {"filled_shells": {"Zr 4d": {"electrons_per_atom": 2.8, "centre_eV": -3.37, "lower_mark_eV": -5.3, "upper_mark_eV": -0.9}, "V 3d": {"electrons_per_atom": 3.7, "centre_eV": -1.8, "lower_mark_eV": -4.6, "upper_mark_eV": -0.2}, "Pd 4d": {"electrons_per_atom": 9.3, "centre_eV": -3.21, "lower_mark_eV": -5.0, "upper_mark_eV": -1.2}}, "states_at_the_fermi_level_per_eV_per_atom": 0.56, "mean_states_per_eV_per_atom_in_ranges_from_the_fermi_level": {"−1.5 to 0 eV": 0.91, "−0.3 to 0 eV": 0.61, "0 to 0.3 eV": 0.58, "0 to 1.5 eV": 0.6}, "shares_at_the_fermi_level_percent": {"V 3d": 54, "Pd 4d": 28, "Zr 4d": 4, "the rest": 14}, "states_at_the_fermi_level_per_eV_per_atom_of_its_element": {"Zr 4d": 0.28, "V 3d": 1.81, "Pd 4d": 0.21}}, "structure": {"cell": {"a": 5.553, "c": 20.357}, "sites": [["Zr", "3a", 0, 0, 0], ["V", "6c", 0, 0, 0.2198], ["Pd", "9e", 0.5, 0, 0], ["Pd", "18h", 0.1667, 0.8333, 0.1119]], "relaxed_in": "r²SCAN", "starting_structure": "a calculated one, made by putting other elements into a structure from the Materials Project or the Crystallography Open Database and relaxing it with the learned potential PET-OMat"}, "ground_state": {"method": "r²SCAN", "program": "our DFT code", "energy_above_hull_meV_per_atom": 5, "magnetic_order": "antiferromagnetic"}, "notes_on_the_results": {"notes": ["Within 1.5 eV of the Fermi level the density of states, per eV and atom and averaged over about 0.1 eV, is highest (1.30) at −0.70 eV. Within 1.5 eV of the Fermi level it is lowest (0.47) at +1.00 eV."]}, "run_times": {"this_property": ["Our DFT code, r²SCAN single point with density of states (24 atoms, 8×8×8 k-mesh, 14×14×14 k-mesh for the density of states, spin-polarised): 9.0 min on 16 vCPUs (AMD EPYC)."]}}